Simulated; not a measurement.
{"step": "(Cp)* → CHCHCHCHCH*", "abbreviations": {"Cp": "cyclopentadienyl, C5H5"}, "face": "Co(0001)", "about": "Part of a network of reactions for the thermal atomic layer deposition of Co on itself. The slab was cut from the crystal at rev-vdW-DF2's lattice (a = 2.478, c = 4.003 Å), and is 6.0 Å thick, with its lowest 50% of atoms held. It's a magnet in rev-vdW-DF2, with up to 1.7 μB on an atom, and the learned potentials that proposed its structures take no spin. In rev-vdW-DF2's tests of this slab with Cl, CO and an adatom, a finer k-mesh than the energies' moved an energy of adsorption by up to 0.02 eV (1.2%), a wider cell (where the site was the same) by 0.01 eV (0.7%), and more held layers by 0.02 eV (0.9%), where the percentages are of those energies' mean size. r²SCAN+rVV10 makes the clean slab a stronger magnet than rev-vdW-DF2 does (1.80 μB an atom against 1.67), and can stand apart on it: counted from CH₄ and H₂, it puts a C atom 0.67 eV higher, against at most 0.13 on the pure metals without spin.", "method": "Plane-wave PAW DFT in our DFT code. rev-vdW-DF2 made the structures and vibrations, from starts that learned potentials proposed, and r²SCAN+rVV10, optB88-vdW and RPBE are single points on those structures. optB88-vdW is close kin to rev-vdW-DF2, so their agreement shows little, and RPBE has no dispersion, so it binds large fragments too weakly. A star marks what is adsorbed. Each fragment is alone in its cell on a clean face, where a film that grows is crowded and rough. Energies are electronic, with no zero-point energy unless they say so. The slab is Co64, with its lowest 32 atoms held, in a cell of 0.85 nm² by 22.5 Å, with a dipole correction. Its k-mesh is 2×2 shifted for structures and 3×3 shifted for energies, which are extrapolated from a Gaussian smearing of 0.2 eV. Each energy had a search for lower electronic states. rev-vdW-DF2's also tested for a magnet, and the other methods have spin only where it found one. Wavenumbers are with the slab held still, so by the reduced mass the stretch of a bond to one of its atoms is too low, by up to about half where that atom is much the lighter. Reactants and products are each at their lowest found, and apart, from runs that aren't among those timed here. Atoms count as bonded within 1.22 times the sum of their covalent radii plus 0.1 Å, and hollows of different stacking aren't told apart.", "search": "The learned potential PET-MAD began 18 scans and 40 guesses with the bonds half made, and refined the lowest, which it also tried at 24 other places. Another learned potential climbed from 32 copies of the lowest tops. DFT tried 1 of the lowest paths, and a lower one may exist. Moves between sites and conformers are taken to be faster than the step. One calculator jumped between all these structures, which is the likely cause of any warning on its trajectory's energy.", "known_errors": ["Against 15 barriers of small molecules on Ru, Rh, Ir and NiAl, derived from measurements (three are those of functionals that match molecular beams, one of them RPBE), the mean absolute error was 0.41 eV (46% of the mean size) in rev-vdW-DF2, 0.50 (55%) in r²SCAN+rVV10, 0.35 (39%) in optB88-vdW and 0.16 (18%) in RPBE. On average rev-vdW-DF2 put the 7 from the gas 0.56 eV (77%) too low, the 5 splittings on the surface 0.29 eV (31%) too low and the 3 recombinations 0.28 eV (22%) too high. In rev-vdW-DF2, 29 differences between them of over 0.2 eV (0.87 on average) were 58% off, and 86% had the right sign. So rev-vdW-DF2 missed our pass mark (0.2 eV and 25%, with differences under 50% off and 85% right in sign). RPBE met it. Trends between faces are barely tested. No measured case had a halogen, a precursor or a large ligand, or was on Mo or a silicide.", "A random 162 steps were searched again on PET-MAD alone, about three times as hard and from another seed. In rev-vdW-DF2 its top was over 0.1 eV lower (about 14% of a typical barrier) in 24, and that much higher in 11. Only 10 of the lower ones were converged saddles that lead to the products, and those were at most 0.5 eV lower.", "As a test of the program alone, VASP made r²SCAN+rVV10 single points on the same structures for 1099 steps of smaller fragments without spin. Its barriers differed from our DFT code's by a mean 0.004 eV (0.6% of their mean size), and by at most 0.03."], "outcome": "The top is a saddle that was converged on DFT's forces, with a negative curvature along its mode. DFT relaxations from its two sides gave the structures before and after it. Those could stop at 0.05 eV/Å, so either may be a shelf and no true minimum.", "top_above_the_reactants_eV": {"rev-vdW-DF2": 0.79, "r²SCAN+rVV10": 0.94, "optB88-vdW": 0.86, "RPBE": 0.93, "range": "0.15 eV, 17% of their mean size (0.15 eV without RPBE)"}, "reaction_energy_eV": {"rev-vdW-DF2": 0.26, "r²SCAN+rVV10": 0.16, "optB88-vdW": 0.36, "RPBE": 0.47, "range": "0.31 eV, 99% of their mean size (0.20 eV without RPBE)", "signs": "agree"}, "rates": {"about": "By transition-state theory, at kT/h over the highest in free energy of the top and the two sides, with no tunnelling, diffusion or count of equivalent paths. Where two fragments meet, a constant is per site, and is to be multiplied by both coverages. The adsorbate's atoms vibrate harmonically on a rigid slab, with imaginary modes and those under 50 cm⁻¹ raised to that, which understates the entropy of what is loosely bound.", "°C": [200, 300, 400], "forward": {"rev-vdW-DF2_zero_point_change_to_the_top_eV": -0.09, "rev-vdW-DF2_prefactor_over_the_top_at_300_°C_per_s": "2.4e+12", "log10_rate_constant_per_s": {"rev-vdW-DF2": [4.8, 6.2, 7.1], "r²SCAN+rVV10": [3.3, 4.9, 6.0], "optB88-vdW": [4.1, 5.6, 6.6], "RPBE": [3.3, 4.9, 6.1], "range": [1.5, 1.3, 1.1], "range_without_RPBE": [1.5, 1.3, 1.1]}}, "backward": {"rev-vdW-DF2_zero_point_change_to_the_top_eV": 0.03, "rev-vdW-DF2_prefactor_over_the_top_at_300_°C_per_s": "1.3e+13", "log10_rate_constant_per_s": {"rev-vdW-DF2": [7.2, 8.2, 9.0], "r²SCAN+rVV10": [4.5, 6.0, 7.1], "optB88-vdW": [7.5, 8.5, 9.2], "RPBE": [7.8, 8.8, 9.5], "range": [3.3, 2.8, 2.4], "range_without_RPBE": [3.0, 2.5, 2.1]}}}, "in_rev-vdW-DF2": {"apart": {"(Cp)*": "C to 1 Co (×4); C to 2 Co", "CHCHCHCHCH*": "C to 3 Co (×3); C to 1 Co (×2); H to 1 Co"}, "along_the_path": {"before": {"eV_against_the_top_on_the_structures_mesh": -0.78, "parting_C3–C5_Å": 1.46, "bonded": "C to 1 Co (×4); C to 2 Co"}, "top": {"eV_against_the_top_on_the_structures_mesh": 0.0, "parting_C3–C5_Å": 2.02, "bonded": "C to 2 Co (×2); C to 3 Co; C to 1 Co (×2)"}, "after": {"eV_against_the_top_on_the_structures_mesh": -0.44, "parting_C3–C5_Å": 2.7, "bonded": "C to 2 Co; C to 3 Co (×2); C to 1 Co (×2)"}}, "at_the_top": {"bonds_to_the_slab_Å": {"C1–Co(s)": [2.15, 2.3], "C3–Co(s)": [1.9, 2.15], "C5–Co(s)": [1.95, 2.12, 2.28], "C7–Co(s)": [2.04], "C9–Co(s)": [2.04]}, "own_bonds_Å": {"C1–C3": 1.46, "C5–C7": 1.44, "C1–C9": 1.45, "C7–C9": 1.46}, "bader_charge_e": -0.78, "bader_charges_e": {"C1": -0.16, "C3": -0.29, "C5": -0.34, "C7": -0.11, "C9": -0.12}, "work_function_eV": {"clean": 5.21, "with_it": 4.2}, "d_band_centre_of_the_bonded_atoms_when_clean_eV": -1.39, "moment_of_the_cell_μB": {"clean": 106.89, "with_it": 104.62}, "largest_move_of_a_slab_atom_Å": 0.11, "wavenumbers_cm-1": "401i 103 141 203 295 367 457 509 553 573 709 726 748 765 804 885 919 947 1022 1049 1114 1127 1254 1311 1317 2869 2980 3015 3032 3064", "structure_Å": "C1 0.00 0.00 1.91; H2 -0.95 0.01 2.46; C3 0.69 -1.26 1.63; H4 0.63 -2.08 2.36; C5 2.56 -0.52 1.56; H6 3.32 -1.10 2.12; C7 2.28 0.82 2.01; H8 2.96 1.35 2.69; C9 0.86 1.16 2.02; H10 0.52 2.05 2.56; Co(s) -0.80 -1.17 0.09; Co(s) 0.34 1.04 0.06; Co(s) 1.66 -1.25 -0.01; Co(s) 2.90 0.97 0.08; Co(s) 4.12 -1.17 0.03"}}, "run_times": ["a search for a fragment's poses with the learned potential PET-MAD (74 atoms): 472 s on 16 vCPUs (Intel Xeon).", "a search for a step's saddles with the learned potential PET-MAD (74 atoms): 616 s on 16 vCPUs (AMD EPYC).", "rev-vdW-DF2 search for a saddle and its ends in our DFT code, with the learned potential PET-MAD choosing the steps (74 atoms): 556 s on 16 vCPUs (AMD EPYC).", "rev-vdW-DF2 relaxation of a slab in our DFT code (64 atoms): 82 s on 16 vCPUs (Intel Xeon).", "rev-vdW-DF2 single point on a slab in our DFT code, with a search for lower electronic states, 3 runs (64 to 74 atoms): 138 to 294 s each on 16 vCPUs (AMD EPYC, Intel Xeon).", "r²SCAN+rVV10 single point on a slab in our DFT code, with a search for lower electronic states, 2 runs (64 to 74 atoms): 241 to 255 s each on 16 vCPUs (AMD EPYC).", "optB88-vdW single point on a slab in our DFT code, with a search for lower electronic states, 2 runs (64 to 74 atoms): 211 to 277 s each on 16 vCPUs (AMD EPYC, Intel Xeon).", "RPBE single point on a slab in our DFT code, with a search for lower electronic states, 2 runs (64 to 74 atoms): 123 to 124 s each on 16 vCPUs (AMD EPYC).", "searches for saddles and their ends with a learned potential, and not DFT (74 atoms): 11 s on one shared H100.", "rev-vdW-DF2 force constants of an adsorbate by finite differences in our DFT code, 2 runs (74 atoms): 690 to 811 s each on 16 vCPUs (AMD EPYC)."]}